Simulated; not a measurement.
{"material": "amorphous SiO₂/largely crystalline HfO₂ with an oxide layer of Pa, at 3.6×10¹⁴ cations/cm²", "family": "thinner and thicker dipole layers between amorphous silica and largely crystalline hafnia", "design": {"dopant": "Pa", "codopant": null, "share": 50, "cations": 4}, "added_cations_1e14_per_cm2": {"Pa": 3.63}, "method": "Learned potentials made this structure. NEP89 quenched the two films, and PET-MAD relaxed them, and then, with every mass set to 25 u, melted the middle of the stack at 5000 K, held it at 3200 K for 4.5 ps, cooled it to 1400 K in 9 ps and then to 100 K, and relaxed it. r²SCAN at 500 eV (PAW, Γ point, dipole correction) then relaxed it for up to 12 steps, towards 0.12 eV/Å. Atoms tagged 0 stayed where the potentials put them, and those tagged 2 moved as one body. The undoped stacks' and crystalline oxides' values were calculated beforehand in the DFT code, with the same PAW files. A threshold shift is the vacuum step of a blank, which is the same stack with a layer of HfO₂, less this stack's. The blank's layer has as many cations as this one. What HSE06 adds to the blank is taken from a blank with eight. No cell was tested for whether bonds still join the silica to the hafnia.", "check_against_measurements": "At this dose the method failed its check. With La, Al and Y, mean shifts from the blank were 0.165 V off, where predicting no shift gives 0.166, though the three came out in the measured order. From the stack with no layer, which wasn't the check's zero, they were 0.05 V off. The measured values were interpolated or scaled from other doses, and the other elements and quantities are unchecked at this one. No measured shift was compared for Pa.", "limits": "There is no silicon channel, gate metal or fixed charge, and the layer was put at the interface by hand. The potentials have no explicit long-range electrostatics. PET-MAD's energies favour large dipoles more than r²SCAN's do, so it probably exaggerates differences between layers. The slab's free faces can set its gap. The melt's height is fixed by an assumed volume for each oxide, which the added thickness mostly repeats.", "note": "This is one small glass. Its step scatters from glass to glass by 0.6 to 1.2 V, depending on the layer, so only the mean of many is a prediction. A state's shares are as the DFT code divides it among the atoms, and another division would give other shares.", "zero_of_the_shifts": "The blank only adds HfO₂ to HfO₂, which should shift nothing, yet its vacuum step lies 0.21 ± 0.05 V from that of the stack with no layer, for an unknown cause. So the zero of these shifts is unsure by about that much, and those from the blank were mostly more negative than the measured ones.", "threshold_shift_of_all_cells_V": {"mean": -0.233, "standard_error": 0.067, "cells": 126, "mean_from_the_stack_with_no_layer": -0.027}, "r2SCAN": {"vacuum_step_hafnia_less_silica_eV": -0.32, "slab_gap_eV": 2.692, "highest_filled_state_shares": {"Si": 0.0, "O": 0.95, "Hf": 0.04, "Pa": 0.0}, "lowest_empty_state_shares": {"Si": 0.0, "O": 0.16, "Hf": 0.04, "Pa": 0.8}, "threshold_shift_V": -0.94, "largest_force_left_eV_per_angstrom": 0.082, "dopants": {"Pa": {"effective_coordination_number": 5.41, "oxygen_bond_angstrom": 2.171, "share_of_its_oxygens_on_Si": 0.0, "share_of_its_oxygens_on_Hf": 0.95}}, "Si_O_Si_bridges": 46, "oxygens_on_one_Si": 4, "O_O_bonds": 0}, "structure_from_the_learned_potentials": {"cell_angstrom": [10.5, 10.5, 28.0], "elements": "Si O Si O O O O O O Si O O O O Si Si O Si O Si O O O O Si O Si Si O O Si O O Si Si Si O O O Si O Si O O O Si Si Si Si O O O O O O O O O O O Si Si O O Si O O Si O O O O O O O Hf Hf O O Hf O O O Hf O O Hf O Hf O O Hf O Hf O O Hf Hf O O Hf O O Hf O O O O Hf Hf Hf O O O O O Hf O Hf O O O O O O O O Hf Hf O O O Hf Hf Hf O O O O O O Hf Hf O Pa Pa O O Pa O O Pa O O O O O O", "tags": "00010100001101010001111001111001111101100101001000011001000111011110001111212111112121212121211111221211212122221112212222211211122122121222122211111111111111", "positions_angstrom": [[9.522, 5.212, 6.37], [1.116, 10.161, 7.581], [8.882, 2.516, 6.364], [1.91, 9.588, 11.729], [2.77, 6.05, 5.538], [8.271, 2.992, 12.381], [8.828, 3.955, 5.587], [6.67, 3.954, 8.936], [2.35, 8.626, 5.656], [1.227, 9.735, 5.991], [10.336, 7.871, 12.408], [8.972, 6.993, 10.36], [7.623, 1.512, 6.096], [4.565, 8.256, 10.065], [9.323, 7.994, 6.31], [3.37, 4.426, 9.108], [2.025, 3.406, 5.276], [4.542, 7.228, 8.821], [2.175, 1.933, 7.326], [2.83, 0.243, 11.046], [8.429, 1.136, 10.544], [0.739, 1.839, 9.47], [2.351, 1.749, 11.495], [5.944, 7.46, 8.002], [6.15, 8.318, 6.622], [4.416, 0.079, 11.281], [9.032, 6.963, 12.006], [10.006, 7.922, 9.449], [2.748, 0.214, 9.426], [8.635, 5.38, 7.738], [1.447, 2.0, 5.869], [6.796, 9.62, 10.267], [6.156, 2.334, 10.864], [6.252, 7.744, 13.55], [9.342, 3.996, 11.696], [1.39, 2.763, 10.65], [1.71, 0.561, 5.148], [4.234, 3.094, 9.354], [3.17, 4.784, 15.691], [3.375, 7.465, 6.106], [9.518, 6.581, 5.528], [7.441, 1.785, 11.66], [7.717, 8.217, 6.202], [4.232, 5.757, 9.463], [3.365, 7.484, 7.732], [2.111, 4.739, 6.252], [1.345, 8.032, 11.695], [8.258, 4.146, 8.713], [6.875, 0.624, 7.263], [3.033, 4.495, 7.547], [9.944, 7.774, 7.816], [5.567, 8.772, 12.494], [9.109, 7.545, 15.092], [5.924, 9.937, 6.715], [8.842, 2.826, 7.961], [9.53, 9.41, 9.892], [4.935, 7.755, 5.651], [0.576, 4.932, 6.75], [10.242, 9.147, 5.622], [0.992, 7.698, 10.096], [8.189, 10.268, 9.717], [5.77, 2.687, 9.35], [5.98, 1.523, 8.255], [5.077, 6.727, 13.992], [5.378, 9.304, 10.996], [8.998, 4.224, 10.145], [7.6, 7.244, 12.722], [1.67, 0.915, 8.478], [10.326, 1.927, 5.992], [8.086, 10.448, 8.108], [2.07, 4.115, 10.048], [2.428, 7.08, 12.409], [2.597, 2.094, 16.241], [9.348, 5.41, 12.492], [1.479, 4.533, 22.847], [2.962, 8.287, 18.772], [8.484, 5.978, 21.317], [5.028, 1.927, 17.267], [1.215, 1.162, 14.176], [10.39, 7.117, 18.69], [8.482, 0.701, 19.227], [1.412, 0.947, 19.143], [6.727, 2.142, 20.841], [10.258, 0.057, 18.378], [1.472, 2.089, 22.785], [2.91, 3.61, 18.426], [3.228, 3.385, 22.424], [1.729, 6.33, 19.173], [6.729, 3.392, 22.428], [8.07, 0.388, 15.403], [4.982, 9.783, 22.844], [3.194, 1.691, 18.456], [10.226, 7.385, 20.826], [3.023, 6.665, 14.312], [8.244, 4.828, 16.11], [6.692, 8.783, 14.76], [8.44, 8.989, 16.224], [6.588, 1.349, 18.593], [6.732, 10.112, 21.031], [8.485, 9.79, 22.842], [6.223, 0.304, 14.459], [3.232, 4.856, 21.032], [8.582, 6.023, 19.158], [6.74, 8.526, 18.881], [10.228, 10.111, 21.02], [0.339, 3.316, 11.791], [3.227, 2.135, 20.836], [6.943, 7.333, 17.306], [4.982, 0.726, 21.322], [10.232, 8.639, 22.41], [1.48, 0.723, 21.309], [10.221, 2.139, 20.83], [5.348, 4.581, 16.725], [1.229, 5.543, 14.274], [6.816, 10.095, 17.588], [8.48, 2.097, 22.793], [4.982, 5.974, 21.32], [10.07, 3.599, 14.748], [3.233, 8.637, 22.414], [6.742, 7.39, 20.835], [3.236, 7.383, 20.831], [3.234, 10.108, 21.023], [4.976, 4.535, 22.852], [4.292, 0.518, 14.829], [3.003, 10.113, 17.492], [1.481, 7.342, 22.779], [0.135, 6.149, 16.982], [3.541, 5.302, 17.713], [9.92, 5.782, 15.266], [8.492, 7.346, 22.792], [6.731, 4.862, 21.038], [3.261, 7.215, 17.18], [8.48, 0.73, 21.315], [1.481, 5.969, 21.313], [4.528, 2.971, 15.651], [4.975, 2.092, 22.798], [0.981, 8.848, 18.786], [4.987, 7.343, 22.79], [8.481, 4.54, 22.849], [10.231, 4.856, 21.028], [8.96, 8.684, 18.278], [6.737, 8.64, 22.42], [10.227, 3.386, 22.42], [1.483, 9.783, 22.834], [6.974, 5.232, 17.902], [1.632, 3.254, 14.32], [6.423, 2.392, 14.957], [10.356, 9.855, 16.458], [8.484, 2.522, 15.902], [4.84, 0.84, 19.35], [9.891, 1.844, 17.1], [2.24, 10.422, 15.557], [5.105, 5.712, 19.059], [2.436, 8.446, 14.824], [3.54, 3.079, 13.792], [7.436, 3.032, 17.886], [6.95, 0.707, 12.71], [4.882, 8.652, 19.135]]}, "structure_after_r2SCAN": {"cell_angstrom": [10.5, 10.5, 28.0], "elements": "Si O Si O O O O O O Si O O O O Si Si O Si O Si O O O O Si O Si Si O O Si O O Si Si Si O O O Si O Si O O O Si Si Si Si O O O O O O O O O O O Si Si O O Si O O Si O O O O O O O Hf Hf O O Hf O O O Hf O O Hf O Hf O O Hf O Hf O O Hf Hf O O Hf O O Hf O O O O Hf Hf Hf O O O O O Hf O Hf O O O O O O O O Hf Hf O O O Hf Hf Hf O O O O O O Hf Hf O Pa Pa O O Pa O O Pa O O O O O O", "tags": "00010100001101010001111001111001111101100101001000011001000111011110001111212111112121212121211111221211212122221112212222211211122122121222122211111111111111", "positions_angstrom": [[9.522, 5.212, 6.37], [1.116, 10.161, 7.581], [8.882, 2.516, 6.364], [2.004, 9.588, 11.675], [2.77, 6.05, 5.538], [8.33, 2.959, 12.376], [8.828, 3.955, 5.587], [6.67, 3.954, 8.936], [2.35, 8.626, 5.656], [1.227, 9.735, 5.991], [10.53, 7.803, 12.343], [9.156, 6.916, 10.326], [7.623, 1.512, 6.096], [4.594, 8.247, 10.07], [9.323, 7.994, 6.31], [3.39, 4.423, 9.102], [2.025, 3.406, 5.276], [4.542, 7.228, 8.821], [2.175, 1.933, 7.326], [2.916, 0.254, 11.013], [8.47, 1.147, 10.482], [0.736, 1.817, 9.465], [2.435, 1.775, 11.447], [5.944, 7.46, 8.002], [6.15, 8.318, 6.622], [4.493, 0.058, 11.26], [9.213, 6.91, 11.966], [10.102, 7.923, 9.433], [2.799, 0.248, 9.393], [8.635, 5.38, 7.738], [1.447, 2.0, 5.869], [6.85, 9.579, 10.245], [6.196, 2.324, 10.87], [6.436, 7.64, 13.45], [9.402, 3.951, 11.675], [1.421, 2.746, 10.613], [1.71, 0.561, 5.148], [4.25, 3.092, 9.359], [3.384, 4.492, 15.557], [3.375, 7.465, 6.106], [9.518, 6.581, 5.528], [7.496, 1.759, 11.631], [7.717, 8.217, 6.202], [4.248, 5.754, 9.454], [3.365, 7.484, 7.732], [2.111, 4.739, 6.252], [1.517, 8.01, 11.606], [8.258, 4.146, 8.713], [6.875, 0.624, 7.263], [3.033, 4.495, 7.547], [9.944, 7.774, 7.816], [5.683, 8.727, 12.488], [9.401, 7.327, 14.846], [5.924, 9.937, 6.715], [8.842, 2.826, 7.961], [9.571, 9.389, 9.893], [4.935, 7.755, 5.651], [0.576, 4.932, 6.75], [10.242, 9.147, 5.622], [1.123, 7.742, 10.005], [8.232, 10.249, 9.707], [5.785, 2.68, 9.361], [5.98, 1.523, 8.255], [5.294, 6.58, 13.854], [5.446, 9.272, 10.998], [9.002, 4.213, 10.146], [7.742, 7.192, 12.56], [1.67, 0.915, 8.478], [10.326, 1.927, 5.992], [8.086, 10.448, 8.108], [2.076, 4.114, 10.024], [2.639, 7.067, 12.259], [2.935, 1.872, 16.044], [9.502, 5.353, 12.498], [1.874, 4.176, 22.593], [3.36, 8.046, 18.489], [8.879, 5.621, 21.063], [5.372, 1.754, 17.162], [1.57, 1.012, 14.018], [10.766, 6.821, 18.442], [8.826, 0.329, 18.995], [1.801, 0.633, 18.929], [7.122, 1.786, 20.587], [10.641, -0.238, 18.198], [1.868, 1.733, 22.53], [3.24, 3.314, 18.224], [3.623, 3.029, 22.169], [2.134, 5.982, 18.868], [7.124, 3.036, 22.173], [8.53, 0.194, 15.151], [5.377, 9.427, 22.589], [3.59, 1.412, 18.316], [10.621, 7.028, 20.572], [3.25, 6.548, 14.164], [8.583, 4.573, 15.898], [6.981, 8.597, 14.668], [8.852, 8.808, 15.984], [6.978, 1.089, 18.364], [7.127, 9.756, 20.776], [8.88, 9.433, 22.587], [6.536, 0.122, 14.419], [3.627, 4.5, 20.777], [8.971, 5.712, 18.901], [7.136, 8.316, 18.677], [10.624, 9.755, 20.766], [0.373, 3.248, 11.747], [3.622, 1.778, 20.582], [7.278, 7.048, 17.166], [5.377, 0.37, 21.067], [10.627, 8.282, 22.155], [1.875, 0.367, 21.055], [10.616, 1.782, 20.576], [5.651, 4.402, 16.516], [1.546, 5.375, 14.026], [7.18, 9.853, 17.29], [8.875, 1.74, 22.539], [5.377, 5.618, 21.066], [10.516, 3.398, 14.676], [3.629, 8.281, 22.16], [7.137, 7.034, 20.581], [3.631, 7.027, 20.577], [3.629, 9.752, 20.769], [5.371, 4.179, 22.597], [4.629, 0.33, 14.746], [3.367, 9.862, 17.298], [1.877, 6.985, 22.525], [0.501, 5.926, 16.701], [3.785, 5.052, 17.566], [10.222, 5.561, 15.015], [8.887, 6.99, 22.538], [7.126, 4.506, 20.784], [3.61, 6.971, 16.886], [8.875, 0.374, 21.061], [1.876, 5.613, 21.059], [4.889, 2.76, 15.525], [5.37, 1.736, 22.543], [1.365, 8.536, 18.585], [5.382, 6.986, 22.536], [8.876, 4.184, 22.594], [10.626, 4.5, 20.773], [9.356, 8.396, 17.996], [7.132, 8.283, 22.165], [10.623, 3.03, 22.165], [1.878, 9.427, 22.58], [7.291, 4.983, 17.701], [2.063, 3.094, 14.166], [6.794, 2.147, 14.931], [10.801, 9.607, 16.25], [8.919, 2.3, 15.735], [5.265, 0.478, 19.105], [10.243, 1.528, 16.982], [2.536, 10.26, 15.398], [5.421, 5.42, 18.85], [2.675, 8.305, 14.65], [3.967, 2.865, 13.646], [7.825, 2.783, 17.639], [7.078, 0.608, 12.626], [5.279, 8.36, 18.899]]}, "run_times": ["melt and quench of 2 cells with the learned potential PET-MAD, 64 runs (158 atoms): 2,570 to 5,644 s each on 4 vCPUs (AMD EPYC, Intel Xeon).", "r²SCAN relaxation, 128 runs (158 atoms): 248 to 4,506 s each on 16 vCPUs (AMD EPYC, Intel Xeon).", "HSE06 single point, 4 runs (158 atoms): 393 to 903 s each on 16 vCPUs (AMD EPYC, Intel Xeon)."]}